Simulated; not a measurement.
{"formula": "AgZnAlF6", "space_group": "P-31c", "property": "point defect", "of": {"defect": "Mg on Al's site"}, "method": {"name": "r²SCAN supercell at one k-point, searched from several starting structures in PBEsol, corrected for its size, and set against HSE06's band edges", "program": "VASP 6.6.1, with our DFT code for the band edges and the permittivity, and pydefect 0.10.1 for the correction", "known_error": "Twenty-four acceptors' levels were 0.26 eV from measured ones on average, and mostly too deep; formation energies were 0.5 eV off for Schottky and Frenkel pairs, nearly all in halides, and a like calculation of neutral oxygen vacancies was 0.8 eV off."}, "notes": ["Charges from +1 to −1 were calculated, in a supercell of 72 atoms whose images lie 10.2 Å apart. There, at one mean-value k-point, away from Γ, VASP relaxed nine defect structures with PBEsol, and then, with r²SCAN, the best at each charge that the defect held. A relaxation stops, often at its first step in the second functional, once it is predicted to gain under 4 meV more in the first or 8 meV in the second, and that gain is counted. One that runs out of steps may have up to 50 meV left. The size correction (after Kumagai and Oba) uses a static permittivity of 5.9 to 6.0 by axis.", "Only the nearest neighbours are listed, so longer bonds may be left out.", "The remaining notes are on the crystal's structure and ground state.", "r²SCAN puts Cu's and Ag's filled d levels too high, so such a compound's gap is typically 1 to 2 eV too narrow, and can close."], "caution": "Some of these results are doubtful; see the notes after them.", "values": {"stable_charges": null, "transition_levels": null, "formation_energy_with_fermi_level_at_valence_band_top_eV": null, "formation_energy_with_fermi_level_in_mid_gap_eV": null}, "structure": {"cell": {"a": 5.159, "c": 10.248}, "sites": [["Ag", "2b", 0, 0, 0], ["Zn", "2c", "1/3", "2/3", 0.25], ["Al", "2d", "2/3", "1/3", 0.25], ["F", "12i", 0.0313, 0.3894, 0.6501]], "relaxed_in": "r²SCAN", "starting_structure": "a calculated one from the Alexandria database"}, "ground_state": {"method": "r²SCAN", "program": "our DFT code", "energy_above_hull_meV_per_atom": 32, "magnetic_order": "none"}, "notes_on_the_results": {"notes": ["The band edges are HSE06's, by our DFT code, 4.6 eV apart. Aligned by the mean electrostatic potential, HSE06's valence-band top lies 1.14 eV below r²SCAN's, and its conduction-band bottom 0.56 eV above r²SCAN's, whose gap is 2.94 eV with the supercell's settings. Unless it is said below, a deep level stays put while those edges move, so its depth changes by that edge's shift.", "The defect's levels aren't settled, since at a charge of +1 a run didn't finish or didn't settle.", "The study goes on without counting those runs of the defect, so none of the numbers below is settled. As the Fermi level rises through the gap, the defect's charge goes from 0 to −1. (0/−1) lies 2.23 eV above the valence-band top and 2.42 eV below the conduction-band bottom: its hole traps itself on a single Ag (one with 6 F neighbours). That comes from the closed shell's own orbital, counted from the band edge, which avoids the self-interaction that spreads such a carrier. This level moves with that edge, so HSE06's shift is no part of its depth.", "At a charge of −1, it has 6 F at 1.97 Å, where Al had 6 F at 1.81 Å. At a charge of 0 the defect has the trapped hole. 85% of its orbital is on one Ag, with 6% on one F nearby. The Ag's 6 bonds to F, of 2.34 to 2.51 Å, shorten by between 0.05 and 0.29 Å.", "Formation energy, not settled: −0.64 eV with the Fermi level in mid-gap (−0.55 eV at the valence-band top and −2.96 eV at the conduction-band bottom), under the conditions of growth that favour the defect most, with chemical potentials, counted from the elements at 0 K, of −8.49 eV for Mg and −10.84 eV for Al, in equilibrium with solid AlF₃ from the Materials Project, solid Ag₂AlF₅ from Alexandria, solid AgF₂ from the Materials Project and solid Ag₂MgAlF₇ from our own calculations. Where the energy is below zero, the defect would form until it had moved the Fermi level. These energies put the crystal 32 meV per atom above its competing phases of other formulas, so it is taken as level with them, which narrows the chemical potentials' range or fixes them.", "At a charge of 0 the defect can capture an electron from the conduction-band bottom, which frees 2.42 eV. Its luminescence isn't settled, since its levels aren't, so these numbers are only for information. The atoms then move, by 4.1 amu^½ Å in mass-weighted distance, and give 1.47 eV to phonons, so the emission peaks at 0.94 eV. Of that relaxation, 0.45 eV is the correction for the cell's size, mostly for the ions' polarisation beyond it. The motion and its forces are only those within the cell. By the forces that set off that motion, the phonons' mean energy is 54 meV, and so the Huang–Rhys factor is 27. That makes the band 0.66 eV wide at half its height in the cold, and 0.75 eV at 300 K. The two states' parabolas cross 0.15 eV up, which is the classical barrier to capture without light. Any error in HSE06's gap passes into these energies.", "At a charge of +1 at least one starting structure didn't settle, or rearranged the whole cell, and is left out."]}, "run_times": {"this_property": ["Our DFT code, r²SCAN single point, 2 runs (18 atoms): 7 s (48 k-points) and 13 s (196 k-points) on 4 vCPUs (AMD EPYC).", "Our DFT code, HSE06 single point with band energies (18 atoms, 32 k-points, bands at 2 k-points): 34 s on 16 vCPUs (Intel Xeon).", "Our DFT code, r²SCAN single point with band energies (18 atoms, 108 k-points, bands at 4 k-points): 12 s on 4 vCPUs (AMD EPYC).", "Our DFT code, r²SCAN DFPT Γ-point phonons, permittivity and Born charges with their ground state (18 atoms, 48 k-points, further k-points of its own for the field's response): 45 s on 16 vCPUs (AMD EPYC).", "pydefect, finite-size charge corrections, 13 runs: 2 to 3 s each on 4 vCPUs (AMD EPYC), summing to 29 s.", "Its runs, timed or not, include those on the perfect crystal, and any on an element, but not those behind its hull of competing phases."]}}